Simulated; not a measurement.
{"formula": "Na6Co(SO4)4·4H2O", "space_group": "P-1", "property": "relaxed structure and formation energy", "method": {"name": "r²SCAN+U (U = 2.3 eV on Co)", "program": "dft", "known_error": "On oxides and halides with a U in our tests, it missed measured formation enthalpies by 0.03 eV per atom and volumes by 1% on average. Its competing phases and elements may have used any of our builds. Put on one zero, their energies agreed within 0.13 meV per atom in nine of ten, but about one magnetic run in fifty ended in another state."}, "notes": ["A learned potential took the relaxation's first steps, and DFT finished it. No distortion of lower symmetry was looked for, except any that an order of spins or orbitals brings, so the crystal may be unstable against one.", "The hull is built from a list of measured and predicted phases of these elements, in the same method. Most of those were relaxed by a learned potential and then loosely by DFT, which in a few left the potential's cell as it was.", "The energies of the metals with a U, and of O₂, F₂ and Cl₂, each have a shift that is fitted to measured formation enthalpies.", "The formation energy leaves out zero-point energy, which matters with so much hydrogen.", "A label such as Na1 counts that element's sites, in the structure's order.", "The formation energy is relative to bcc Na, Co's fitted energy, H₂ molecules, orthorhombic S₈ and O₂'s fitted energy.", "Our list of phases has no other structure of this formula, so none was compared.", "In our tests on oxides, the gap in r²SCAN with a U missed measured ones by 0.5 eV on average, and was about as often too wide as too narrow.", "r²SCAN+U can choose the wrong magnetic order, or give one to a crystal that really has none."], "caution": "Some of these results are doubtful; see the notes after them.", "values": {"formation_energy_eV_per_atom": -1.694, "energy_above_hull_meV_per_atom": 0, "band_gap_eV": 4.01, "gap_is_direct": true, "least_direct_gap_eV": 4.01, "density_g_per_cm3": 2.61, "volume_Å3_per_atom": 10.64, "magnetic_order": "ferromagnetic", "kind_of_order_is_decided_in_this_method": false, "net_moment_μB_per_formula_unit": 3.0, "dimensions_of_bonding": 3, "is_polar": false, "nearest_neighbours_Å": {"H–O": 0.98, "S–O": 1.47, "Co–O": 2.04, "Na–O": 2.3}, "neighbours": {"Na1 and Na2": "6 O at 2.30 to 2.56 Å [more O from 3.18 Å]", "Na3": "7 O (6 at 2.34 to 2.55 and 1 at 2.89 Å) [1 more O at 3.06 Å]", "Co": "6 O (2 at 2.04, 2 at 2.14 and 2 at 2.15 Å) [CoO₆ octahedron, angles 86 to 94°]", "H1": "1 O at 0.98 Å, facing 1 O at 1.85 Å (O–H···O 167°)", "H2, H3 and H4": "1 O at 0.98 to 0.99 Å, facing 1 O at 1.68 to 1.75 Å (O–H···O 160 to 175°)", "S1 and S2": "4 O at 1.47 to 1.50 Å", "O1 and O10": "1 S at 1.48 to 1.50 Å and 1 Na at 2.34 to 2.51 Å", "O2, O7 and O8": "1 S at 1.47 to 1.49 Å and 3 Na at 2.30 to 2.56 Å", "O3": "1 S at 1.48 Å and 3 Na (1 at 2.30, 1 at 2.44 and 1 at 2.89 Å)", "O4": "1 S at 1.50 Å, 1 Co at 2.04 Å (S–O–Co 131°) and 1 Na at 2.50 Å", "O5 and O6": "2 H at 0.98 to 0.99 Å (100 to 108° apart), 1 Co at 2.14 to 2.15 Å and 1 Na at 2.48 to 2.55 Å", "O9": "1 S at 1.49 Å and 2 Na at 2.34 and 2.40 Å"}, "shortest_distances_of_other_pairs_Å": {"Na–S": 3.06, "Na–Na": 3.3, "Na–Co": 3.77}, "lowest_mixture_of_other_formulas": [{"formula": "Na2Co(SO4)2·4H2O", "space_group": "P2_1/c", "share_of_atoms": 0.641, "formation_energy_eV_per_atom": -1.491, "structure_is_from": "the Materials Project"}, {"formula": "Na2SO4", "space_group": "Fddd", "share_of_atoms": 0.359, "formation_energy_eV_per_atom": -2.054, "structure_is_from": "the Materials Project"}], "energy_above_that_mixture_meV_per_atom": -1}, "structure": {"cell": {"a": 5.891, "b": 6.765, "c": 11.349, "alpha": 107.06, "beta": 95.61, "gamma": 102.82}, "sites": [["Na", "2i", 0.0543, 0.7302, 0.6392], ["Na", "2i", 0.4087, 0.2384, 0.5361], ["Na", "2i", 0.4215, 0.8063, 0.1822], ["Co", "1a", 0, 0, 0], ["H", "2i", 0.111, 0.6299, 0.9132], ["H", "2i", 0.1656, 0.2711, 0.8874], ["H", "2i", 0.31, 0.8116, 0.91], ["H", "2i", 0.3308, 0.3304, 0.0198], ["S", "2i", 0.0264, 0.7701, 0.337], ["S", "2i", 0.3945, 0.2991, 0.2404], ["O", "2i", 0.0066, 0.6428, 0.2024], ["O", "2i", 0.045, 0.3726, 0.5885], ["O", "2i", 0.1319, 0.0863, 0.653], ["O", "2i", 0.1556, 0.1475, 0.1831], ["O", "2i", 0.207, 0.7715, 0.9674], ["O", "2i", 0.2556, 0.2131, 0.9418], ["O", "2i", 0.2782, 0.8934, 0.3832], ["O", "2i", 0.391, 0.3953, 0.374], ["O", "2i", 0.426, 0.8257, 0.7774], ["O", "2i", 0.4443, 0.4642, 0.1788]], "relaxed_in": "r²SCAN+U (U = 2.3 eV on Co)", "before_relaxation": {"source": "a calculated one from the Open Quantum Materials Database", "space_group": "P-1", "cell": {"a": 5.814, "b": 6.698, "c": 11.262, "alpha": 106.9, "beta": 95.73, "gamma": 102.65}, "sites": [["Na", "2i", 0.0545, 0.7316, 0.6396], ["Na", "2i", 0.4125, 0.2367, 0.5343], ["Na", "2i", 0.4235, 0.8074, 0.1804], ["Co", "1a", 0, 0, 0], ["H", "2i", 0.1085, 0.6227, 0.913], ["H", "2i", 0.163, 0.2738, 0.8863], ["H", "2i", 0.3105, 0.8093, 0.9092], ["H", "2i", 0.335, 0.3321, 0.0211], ["S", "2i", 0.0249, 0.769, 0.3374], ["S", "2i", 0.3963, 0.2999, 0.2397], ["O", "2i", 0.0043, 0.6391, 0.2011], ["O", "2i", 0.0439, 0.3746, 0.5862], ["O", "2i", 0.1384, 0.0872, 0.6527], ["O", "2i", 0.1538, 0.1449, 0.1849], ["O", "2i", 0.2065, 0.7673, 0.9687], ["O", "2i", 0.2568, 0.2133, 0.941], ["O", "2i", 0.2803, 0.8952, 0.3828], ["O", "2i", 0.3972, 0.3991, 0.3749], ["O", "2i", 0.42, 0.8256, 0.7798], ["O", "2i", 0.4423, 0.4652, 0.1755]]}}, "notes_on_the_results": {"notes": ["Another state ties with parallel spins, which are shown by convention.", "The lowest orders that were compared lie within 1 meV per magnetic atom of each other, so in this method the crystal would order only below about 10 K, if at all, unless other pairs of spins couple more strongly.", "Through its 6 O, Na1 shares edges with 3 Na and 1 S, and corners with 3 Na (Na–O–Na 120 to 122°), 1 Co and 4 S. Through its 6 O, Na2 shares edges with 4 Na and 1 S, and corners with 4 Na (Na–O–Na 120 to 122°) and 4 S. Through its 7 O, Na3 shares edges with 2 Na and 1 S, and corners with 1 Na, 2 Co and 3 S. Through its 6 O, Co shares corners with 6 Na and 2 S. Through its 4 O, S1 shares edges with 2 Na, and corners with 6 Na. Through its 4 O, S2 shares an edge with 1 Na, and corners with 5 Na and 1 Co.", "The magnetic order is undecided, since the lowest states are too close to rank with confidence.", "Occupations of the d shells' natural orbitals, out of 1 for each spin, with U = 2.3 eV on Co: Co, majority 1.00 × 4, 0.99 and minority 1.00, 0.99, 0.11, 0.10, 0.03.", "The electrons with a U may settle in several states, and this is the lowest that a search found in this cell.", "The band gap is direct, at the zone-boundary point k = (0.5, −0.5, 0.5). Both edges of the gap belong to the minority spin. The conduction bands are as low at the zone-boundary point k = (0.5, 0, 0), to within 0.01 eV. Here k is in the reciprocal axes of the conventional cell."]}, "run_times": {"relaxation_and_ground_state": ["The learned potential PET-OMat, first guess at the structure, which DFT may not use (39 atoms): 13 s on 4 vCPUs (AMD EPYC).", "r²SCAN+U single point, 22 runs: from 5 s (39 atoms, 18 k-points, light settings) to 2.3 min (78 atoms, 60 k-points, spin-polarised) on 16 vCPUs, summing to 10 min.", "r²SCAN+U search for the lowest filling of the orbitals, 2 runs (39 atoms, 8 k-points, spin-polarised, light settings): 99 s to 7.2 min each on 4 vCPUs (Intel Xeon).", "r²SCAN+U relaxation (39 atoms, 24 k-points, spin-polarised, 7 steps): 48 s on 16 vCPUs (Intel Xeon).", "r²SCAN+U single point with band energies, 2 runs (39 atoms, 120 k-points, spin-polarised): 60 s (bands at 104 k-points) and 88 s (bands at 52 k-points) on 16 vCPUs.", "Together these used 4.2 vCPU-hours."]}}